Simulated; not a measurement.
{"step": "cyclo[CCHCHCHCHCH]* → cyclo[CCCHCHCHCH]* + H*", "face": "Ru(0001)", "about": "Part of a network of reactions for the thermal atomic layer deposition of Ru on itself. The slab was cut from the crystal at rev-vdW-DF2's lattice (a = 2.711, c = 4.276 Å), and is 6.4 Å thick, with its lowest 50% of atoms held. In rev-vdW-DF2's tests of this slab with Cl, CO and an adatom, a finer k-mesh than the energies' moved an energy of adsorption by up to 0.01 eV (0.5%), a wider cell (where the site was the same) by 0.01 eV (0.6%), and more held layers by 0.07 eV (3.3%), where the percentages are of those energies' mean size.", "method": "Plane-wave PAW DFT in our DFT code. rev-vdW-DF2 made the structures and vibrations, from starts that learned potentials proposed, and r²SCAN+rVV10, optB88-vdW and RPBE are single points on those structures. optB88-vdW is close kin to rev-vdW-DF2, so their agreement shows little, and RPBE has no dispersion, so it binds large fragments too weakly. A star marks what is adsorbed. Each fragment is alone in its cell on a clean face, where a film that grows is crowded and rough. Energies are electronic, with no zero-point energy unless they say so. The slab is Ru64, with its lowest 32 atoms held, in a cell of 1.02 nm² by 25 Å, with a dipole correction. Its k-mesh is 2×2 shifted for structures and 3×3 shifted for energies, which are extrapolated from a Gaussian smearing of 0.2 eV. Each energy had a search for lower electronic states. rev-vdW-DF2's also tested for a magnet, and the other methods have spin only where it found one. Wavenumbers are with the slab held still, so by the reduced mass the stretch of a bond to one of its atoms is too low, by up to about half where that atom is much the lighter. Reactants and products are each at their lowest found, and apart, from runs that aren't among those timed here. Atoms count as bonded within 1.22 times the sum of their covalent radii plus 0.1 Å, and hollows of different stacking aren't told apart.", "search": "The learned potential PET-MAD began 18 scans and 40 guesses with the bonds half made, and refined the lowest, which it also tried at 24 other places. Another learned potential climbed from 32 copies of the lowest tops. DFT tried 2 of the lowest paths, and a lower one may exist. Moves between sites and conformers are taken to be faster than the step. One calculator jumped between all these structures, which is the likely cause of any warning on its trajectory's energy.", "known_errors": ["Against 15 barriers of small molecules on Ru, Rh, Ir and NiAl, derived from measurements (three are those of functionals that match molecular beams, one of them RPBE), the mean absolute error was 0.41 eV (46% of the mean size) in rev-vdW-DF2, 0.50 (55%) in r²SCAN+rVV10, 0.35 (39%) in optB88-vdW and 0.16 (18%) in RPBE. On average rev-vdW-DF2 put the 7 from the gas 0.56 eV (77%) too low, the 5 splittings on the surface 0.29 eV (31%) too low and the 3 recombinations 0.28 eV (22%) too high. In rev-vdW-DF2, 29 differences between them of over 0.2 eV (0.87 on average) were 58% off, and 86% had the right sign. So rev-vdW-DF2 missed our pass mark (0.2 eV and 25%, with differences under 50% off and 85% right in sign). RPBE met it. Trends between faces are barely tested. No measured case had a halogen, a precursor or a large ligand, or was on Mo or a silicide.", "A random 162 steps were searched again on PET-MAD alone, about three times as hard and from another seed. In rev-vdW-DF2 its top was over 0.1 eV lower (about 14% of a typical barrier) in 24, and that much higher in 11. Only 10 of the lower ones were converged saddles that lead to the products, and those were at most 0.5 eV lower.", "As a test of the program alone, VASP made r²SCAN+rVV10 single points on the same structures for 1099 steps of smaller fragments without spin. Its barriers differed from our DFT code's by a mean 0.004 eV (0.6% of their mean size), and by at most 0.03."], "outcome": "The top is a saddle that was converged on DFT's forces, with a negative curvature along its mode. DFT relaxations from its two sides gave the structures before and after it. Those could stop at 0.05 eV/Å, so either may be a shelf and no true minimum.", "top_above_the_reactants_eV": {"rev-vdW-DF2": 1.08, "r²SCAN+rVV10": 1.18, "optB88-vdW": 0.96, "RPBE": 0.61, "range": "0.57 eV, 60% of their mean size (0.22 eV without RPBE)"}, "reaction_energy_eV": {"rev-vdW-DF2": 0.42, "r²SCAN+rVV10": 0.5, "optB88-vdW": 0.29, "RPBE": -0.09, "range": "0.59 eV, 182% of their mean size (0.21 eV without RPBE)", "signs": "differ, but only by RPBE's"}, "rates": {"about": "By transition-state theory, at kT/h over the highest in free energy of the top and the two sides, with no tunnelling, diffusion or count of equivalent paths. Where two fragments meet, a constant is per site, and is to be multiplied by both coverages. The adsorbate's atoms vibrate harmonically on a rigid slab, with imaginary modes and those under 50 cm⁻¹ raised to that, which understates the entropy of what is loosely bound.", "°C": [200, 300, 400], "forward": {"rev-vdW-DF2_zero_point_change_to_the_top_eV": -0.11, "rev-vdW-DF2_prefactor_over_the_top_at_300_°C_per_s": "4.2e+13", "log10_rate_constant_per_s": {"rev-vdW-DF2": [3.1, 5.0, 6.4], "r²SCAN+rVV10": [2.1, 4.2, 5.7], "optB88-vdW": [4.4, 6.1, 7.3], "RPBE": [8.2, 9.2, 9.9], "range": [6.1, 5.0, 4.2], "range_without_RPBE": [2.3, 1.9, 1.6]}}, "backward": {"rev-vdW-DF2_zero_point_change_to_the_top_eV": -0.01, "rev-vdW-DF2_prefactor_over_the_top_at_300_°C_per_s": "7.7e+12", "log10_rate_constant_per_s": {"rev-vdW-DF2": [5.9, 7.2, 8.1], "r²SCAN+rVV10": [5.7, 7.0, 7.9], "optB88-vdW": [5.9, 7.1, 8.0], "RPBE": [5.5, 6.9, 7.8], "range": [0.4, 0.3, 0.3], "range_without_RPBE": [0.2, 0.2, 0.2]}}}, "in_rev-vdW-DF2": {"apart": {"cyclo[CCHCHCHCHCH]*": "C to 3 Ru; C to 1 Ru (×5)", "cyclo[CCCHCHCHCH]*": "C to 2 Ru (×2)", "H*": "H to 3 Ru"}, "along_the_path": {"before": {"eV_against_the_top_on_the_structures_mesh": -1.08, "parting_C10–H11_Å": 1.09, "bonded": "C to 3 Ru; C to 1 Ru (×5)"}, "top": {"eV_against_the_top_on_the_structures_mesh": 0.0, "parting_C10–H11_Å": 1.49, "bonded": "C to 2 Ru (×2); H to 1 Ru"}, "after": {"eV_against_the_top_on_the_structures_mesh": -0.67, "parting_C10–H11_Å": 2.84, "bonded": "C to 2 Ru (×2); H to 3 Ru"}}, "at_the_top": {"bonds_to_the_slab_Å": {"C1–Ru(s)": [2.06, 2.29], "C10–Ru(s)": [2.12, 2.33], "H11–Ru(s)": [1.67]}, "own_bonds_Å": {"C1–C2": 1.43, "C2–C4": 1.39, "C4–C6": 1.41, "C6–C8": 1.39, "C1–C10": 1.44, "C8–C10": 1.43}, "bader_charge_e": -0.45, "bader_charges_e": {"C1": -0.27, "C2": -0.03, "C4": -0.01, "C6": -0.01, "C8": -0.02, "C10": -0.24}, "work_function_eV": {"clean": 5.3, "with_it": 4.56}, "d_band_centre_of_the_bonded_atoms_when_clean_eV": -1.46, "largest_move_of_a_slab_atom_Å": 0.09, "wavenumbers_cm-1": "728i 62 82 112 203 213 285 395 445 551 621 628 679 708 825 914 938 956 974 1010 1090 1147 1186 1275 1371 1373 1483 1525 1824 3034 3060 3082 3097", "structure_Å": "C1 0.00 0.00 1.74; C2 -0.73 0.67 2.76; H3 -1.83 0.66 2.74; C4 -0.06 1.29 3.81; H5 -0.63 1.80 4.59; C6 1.34 1.27 3.88; H7 1.85 1.77 4.71; C8 2.09 0.61 2.92; H9 3.18 0.55 3.00; C10 1.43 -0.03 1.83; H11 2.09 -1.37 1.72; Ru(s) -0.60 -1.02 0.05; Ru(s) 0.79 1.31 0.03; Ru(s) 2.16 -1.01 0.09"}}, "run_times": ["a search for a fragment's poses with the learned potential PET-MAD (75 atoms): 335 s on 16 vCPUs (AMD EPYC).", "a search for a step's saddles with the learned potential PET-MAD (75 atoms): 791 s on 16 vCPUs (AMD EPYC).", "rev-vdW-DF2 search for a saddle and its ends in our DFT code, with the learned potential PET-MAD choosing the steps, 2 runs (75 atoms): 585 to 755 s each on 16 vCPUs (AMD EPYC, Intel Xeon).", "rev-vdW-DF2 relaxation of a slab in our DFT code (64 atoms): 29 s on 16 vCPUs (AMD EPYC).", "rev-vdW-DF2 single point on a slab in our DFT code, with a search for lower electronic states, 3 runs (64 to 75 atoms): 18 to 319 s each on 16 vCPUs (AMD EPYC).", "r²SCAN+rVV10 single point on a slab in our DFT code, with a search for lower electronic states, 2 runs (64 to 75 atoms): 115 to 179 s each on 16 vCPUs (AMD EPYC).", "optB88-vdW single point on a slab in our DFT code, with a search for lower electronic states, 2 runs (64 to 75 atoms): 35 to 52 s each on 16 vCPUs (AMD EPYC).", "RPBE single point on a slab in our DFT code, with a search for lower electronic states, 2 runs (64 to 75 atoms): 31 to 40 s each on 16 vCPUs (AMD EPYC).", "searches for saddles and their ends with a learned potential, and not DFT (75 atoms): 23 s on one shared H100.", "rev-vdW-DF2 force constants of an adsorbate by finite differences in our DFT code, 2 runs (75 atoms): 395 to 728 s each on 16 vCPUs (AMD EPYC)."]}